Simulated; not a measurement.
{"formula": "Ca8SnGe2", "space_group": "C2/m", "property": "electric field gradients and quadrupole couplings", "method": {"name": "r²SCAN", "program": "dft", "known_error": "In our tests on 74 crystals, none a known magnet or with a U, 83 quadrupole couplings lay typically 10% from the measured ones, but small ones can be far off, and in four salts with nearly degenerate d orbitals Fe's Mössbauer splittings were mostly 1.6 to 3 times too large."}, "notes": ["The gradients are for atoms at rest. Vzz is the tensor's principal value of largest size. A coupling is the size of eQVzz/h, for the isotope's tabulated quadrupole moment Q (Stone, IAEA, INDC(NDS)-0833, 2021). A site's number counts its element's sites in the structure's order.", "Spin–orbit coupling is left out, which can move the gradients at and beside Sn. In our tests it moved some heavy elements' by next to nothing, and Bi's in Bi₂Se₃ by over half.", "The gradients are those of the magnetic state, whose order, uneven filling of the orbitals or slight distortion can give a site a gradient or an asymmetry that the structure's symmetry forbids. Where it makes a site's atoms differ, the largest is given. An NQR line leaves out the hyperfine field of that order, which would split it."], "caution": "Some of these results are doubtful; see the notes after them.", "values": {"sites": {"Ca1": {"Vzz_1e21_V_per_m2": -1.18, "asymmetry": 0.52, "Vzz_axis": "at 16° to its shortest bond (to Sn)", "isotope": "43Ca", "quadrupole_coupling_size_MHz": 1.16, "highest_NQR_line_MHz": 0.241}, "Ca2": {"Vzz_1e21_V_per_m2": -1.04, "asymmetry": 0.06, "Vzz_axis": "at 12° to its shortest bond (to Ge)", "isotope": "43Ca", "quadrupole_coupling_size_MHz": 1.02, "highest_NQR_line_MHz": 0.219}, "Ca3": {"Vzz_1e21_V_per_m2": 1.65, "asymmetry": 0.18, "Vzz_axis": "at 61° to its shortest bond (to Ge)", "isotope": "43Ca", "quadrupole_coupling_size_MHz": 1.63, "highest_NQR_line_MHz": 0.348}, "Ca4": {"Vzz_1e21_V_per_m2": 1.96, "asymmetry": 0.12, "Vzz_axis": "at 53° to its shortest bond (to Ge)", "isotope": "43Ca", "quadrupole_coupling_size_MHz": 1.94, "highest_NQR_line_MHz": 0.414}, "Sn": {"Vzz_1e21_V_per_m2": -11.9, "asymmetry": 0.99}, "Ge": {"Vzz_1e21_V_per_m2": -1.05, "asymmetry": 0.77, "isotope": "73Ge", "quadrupole_coupling_size_MHz": 4.99, "highest_NQR_line_MHz": 0.789}}}, "structure": {"cell": {"a": 19.443, "b": 5.07, "c": 7.279, "beta": 104.13}, "sites": [["Ca", "4i", 0.0931, 0, 0.4542], ["Ca", "4i", 0.1684, 0, 0.9685], ["Ca", "4i", 0.2879, 0, 0.6733], ["Ca", "4i", 0.4613, 0, 0.2134], ["Sn", "2a", 0, 0, 0], ["Ge", "4i", 0.3095, 0, 0.2768]], "relaxed_in": "r²SCAN", "starting_structure": "a calculated one from the Alexandria database"}, "ground_state": {"method": "r²SCAN", "program": "dft", "energy_above_hull_meV_per_atom": 115, "magnetic_order": "ferromagnetic", "kind_of_order_is_decided_in_this_method": false}, "notes_on_the_results": {"notes": ["At Sn and Ge, a coarser mesh of k-points may change the gradient by up to a quarter, or by 0.04 × 10²¹ V/m² where it is small.", "Where the asymmetry is near 1, Vzz's sign and axis say little.", "The remaining notes are on the crystal's structure and ground state.", "The magnetic order is undecided, since a rougher run with opposed spins, which are slight within the atomic spheres, ended near or below parallel spins and wasn't followed up. DFT often gives a metal weak moments that the real one lacks, so this one's may not be real."]}, "run_times": {"this_property": ["r²SCAN single point with electric field gradients, 2 runs (11 atoms, spin-polarised): 6.2 min (280 k-points) and 36 min (588 k-points) on 16 vCPUs."]}}